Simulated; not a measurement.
{"formula": "HoRuB4", "space_group": "Pbam", "property": "optical response and colour of a metal", "method": {"name": "r²SCAN", "program": "our DFT code", "known_error": "In our tests on 21 metals, its reflectance near 633 nm missed the measured one by 4 percentage points in the median, but by 19 to 28 in copper, TiN and AuAl₂, and in an earlier test by 38 in VN."}, "notes": ["The spectrum is that of independent particles, without local fields or spin–orbit coupling. The free electrons' damping isn't calculated, but taken as 0.1 eV. The transitions between bands are smeared by 0.1 eV, and their lifetimes, which would smooth peaks and dips, are left out.", "A reflectance is a flat surface's at normal incidence, and the colour is that of its mirror reflection in daylight. They and ε are means over polarisations. The film is free-standing and has that mean ε, and the sunlight is AM1.5G. The sphere is far smaller than the wavelength, and a value for a range is a mean over photon energy.", "The 4f electrons of Ho are held in the core, so every transition from or to them is missing.", "The lowest plasmon is taken as the first energy at which ε₁ rises through zero with an ε₂ under 2, or under 5 if that zero is sharp. The strongest peak of energy loss can lie far higher. Over 8 eV ε₁ often grazes zero, so the plasmon can be many eV wide, and another zero could have counted. Its energy hasn't been tested against measurement.", "The remaining notes are on the crystal's structure and ground state.", "Ho is calculated as trivalent, with its 4f electrons held in the core, so their moment and levels are left out. Its PAW file is pslibrary's, regenerated with an added f projector that was set by agreement with VASP."], "structure": {"cell": {"a": 5.928, "b": 11.466, "c": 3.54}, "sites": [["Ho", "4g", 0.1285, 0.15, 0], ["Ru", "4g", 0.1403, 0.4073, 0], ["B", "4h", 0.0242, 0.6917, 0.5], ["B", "4h", 0.1122, 0.5468, 0.5], ["B", "4h", 0.1362, 0.9699, 0.5], ["B", "4h", 0.2111, 0.8145, 0.5]], "relaxed_in": "r²SCAN", "starting_structure": "a calculated one from the Materials Project"}, "values": {"unscreened_plasma_energy_of_free_electrons_eV": 2.82, "least_unscreened_plasma_energy_over_polarisations_eV": 2.6, "polarisation_of_plasmon_and_onset": "along b", "lowest_plasmon_eV": 21.27, "interband_onset_eV": null, "reflectance_percent": {"450 nm": 44, "550 nm": 42, "633 nm": 43, "650 nm": 43}, "permittivity_at_633_nm": {"ε1": 10, "ε2": 15}, "interband_ε2": {"0.5 eV": 34, "0.75 eV": 22, "1 eV": 19, "1.25 eV": 17, "1.5 eV": 14, "2 eV": 14, "3 eV": 14, "5 eV": 10}, "colour_CIELAB": {"L*": 72, "a*": -1, "b*": -1, "C*": 2}, "sunlight_absorbed_by_an_opaque_piece_percent": 54, "daylight_through_a_10_nm_film_percent": 28, "width_of_hyperbolic_range_eV": 0.0, "absorption_of_a_small_sphere_in_water_um2_per_um3": {"400 to 700 nm": 11, "700 to 1350 nm": 5.8}, "mean_interband_ε2_from_800_to_2500_nm": 20}, "ground_state": {"method": "r²SCAN", "program": "our DFT code", "energy_above_hull_meV_per_atom": 0, "magnetic_order_without_4f_moments": "none"}, "notes_on_the_results": {"notes": ["The free electrons' plasma energy is 2.82 eV (2.9 along a, 2.9 along b and 2.6 along c). The plasmon is given for light polarised along b, where the crystal conducts best. That polarisation's ε₁ first rises through zero at 0.45 eV, but with an ε₂ of 49 that is too damped to count as a plasmon. The lowest zero that is sharp, or has little loss, is the plasmon at 21.27 eV.", "Up to 8 eV, the mean ε₂ of the transitions between bands has a local peak of 17 at 2.5 eV. For light polarised along b, the ε₂ of the transitions between bands is already over 1 at 0.3 eV, the lowest energy that is looked at, so no onset is given. A clear window, in which it stays under 1 just above the plasmon, is looked for only where the plasmon lies under 5 eV.", "At 633 nm, depending on the polarisation, it reflects 39% along a, 44% along b and 47% along c, a contrast of 8 points.", "Between 0.5 and 5 eV, a small sphere of it in water absorbs with its most prominent peak at 1.52 eV, where its cross-section for each volume is 7.9 μm² per μm³ and ε is 3.2 + 13i for the polarisation that absorbs most. By 5 eV that cross-section has risen further, to 42. The sphere's plasmon needs ε₁ near −3.5 and a small ε₂.", "From 5.12 eV to 8 eV, the highest that is looked at, ε₁ is negative for one polarisation and positive for another, and that is the widest of several such stretches. But to count as hyperbolic it has to be larger in size than ε₂ in both, and no such range is 0.05 eV wide. Within that stretch it comes nearest at 5.40 eV, where ε is 2.2 + 7.9i along a, 1.9 + 7.6i along b and −2.6 + 11i along c."]}, "run_times": {"this_property": ["Our DFT code, r²SCAN single point with independent-particle optics (24 atoms, 252 k-points, 122 empty bands): 20 min on 16 vCPUs (AMD EPYC)."]}}